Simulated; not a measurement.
{"formula": "Co2NiIr", "space_group": "I-4m2", "property": "orbital make-up of the electronic states", "method": {"name": "r²SCAN, with Löwdin's projections of the states", "program": "our DFT code", "known_error": "In our tests on 61 crystals, our DFT code and VASP agreed within 0.05 eV on a centre and 1 point on a share nine times in ten, but another choice of orbitals often changes a share by 10 to 60% of itself, and typically moves a centre by 0.1 eV, or by 0.3 for an early metal's d and 0.7 for a metal's p."}, "notes": ["Our DFT code projects the states on free atoms' orbitals, made orthogonal by Löwdin's method, and our own script averages over energy, so counts and shares are approximate.", "A shell's centre is the mean energy of the middle 80% of its filled states, over all its element's atoms, and its marks are the means around their 10% and 90% points. Its count includes its share of the bonds, so a formally empty shell has one too.", "Energies are from the Fermi level, and states are counted down to −12 eV. A shell may have gaps between its marks, so its centre is a mean and needn't be a level. Weight in a distant band can pull a mark far out, and the centre too.", "Densities of states are of both spins, and are converged to about 5%, except beside narrow peaks and in dips. Those at the Fermi level are averaged over about 0.1 eV, so beside a steep edge they take in its tail.", "The rest of the states lies in shells that aren't named, such as most elements' outer s, or in no orbital, as between the atoms. Most metals' empty p shells aren't projected on, so their neighbours' counts and shares take in part of that weight.", "These states are calculated without spin–orbit coupling, which would split Ir 5d.", "The remaining notes are on the crystal's structure and ground state.", "r²SCAN puts the magnetic metals Cr, Fe and Co too low in energy beside many of their compounds, so one that has been made can seem unstable, most of all where that element is among its competing phases.", "The magnetic orders were compared without spin–orbit coupling, which is strong on Ir, and can change which is lowest.", "r²SCAN can give a metal moments that are too large, or that the real one lacks, and can choose the wrong order."], "values": {"filled_shells": {"Co 3d": {"electrons_per_atom": 7.7, "centre_eV": -2.89, "lower_mark_eV": -5.2, "upper_mark_eV": -0.8}, "Ni 3d": {"electrons_per_atom": 8.8, "centre_eV": -2.17, "lower_mark_eV": -4.5, "upper_mark_eV": -0.7}, "Ir 5d": {"electrons_per_atom": 8.1, "centre_eV": -3.54, "lower_mark_eV": -5.7, "upper_mark_eV": -0.8}}, "states_at_the_fermi_level_per_eV_per_atom": 0.68, "mean_states_per_eV_per_atom_in_ranges_from_the_fermi_level": {"−1.5 to 0 eV": 1.41, "−0.3 to 0 eV": 0.78, "0 to 0.3 eV": 0.67, "0 to 1.5 eV": 1.01}, "shares_at_the_fermi_level_percent": {"Co 3d": 50, "Ir 5d": 21, "Ni 3d": 16, "the rest": 13}, "states_at_the_fermi_level_per_eV_per_atom_of_its_element": {"Co 3d": 0.67, "Ni 3d": 0.44, "Ir 5d": 0.57}}, "structure": {"cell": {"a": 3.642, "c": 7.14}, "sites": [["Co", "2a", 0, 0, 0], ["Co", "2c", 0, 0.5, 0.25], ["Ni", "2b", 0, 0, 0.5], ["Ir", "2d", 0, 0.5, 0.75]], "relaxed_in": "r²SCAN", "starting_structure": "a calculated one from the Alexandria database"}, "ground_state": {"method": "r²SCAN", "program": "our DFT code", "energy_above_hull_meV_per_atom": 13, "magnetic_order": "ferromagnetic"}, "notes_on_the_results": {"notes": ["Within 1.5 eV of the Fermi level the density of states, per eV and atom and averaged over about 0.1 eV, is highest (1.81) at −0.90 eV. Within 1.5 eV of the Fermi level it is lowest (0.67) at +0.15 eV."]}, "run_times": {"this_property": ["Our DFT code, r²SCAN single point with density of states (4 atoms, 11×11×11 k-mesh, 20×20×20 k-mesh for the density of states, spin-polarised): 75 s on 16 vCPUs (Intel Xeon)."]}}